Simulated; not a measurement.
{"formula": "Ga2O3", "crystal": "β-Ga2O3", "space_group": "C2/m", "property": "how much a point defect lowers the lattice thermal conductivity", "of": {"defect": "Zn between the atoms", "charge": 2, "unpaired_electrons": 0, "masses_amu": {"Zn": 65.4}, "1e20_per_cm3_as_percent_of_the_atoms": 0.11}, "series": ["Defects between the atoms in β-Ga2O3, at a charge of +2, as scatterers of heat", "Zn between the atoms in β-Ga2O3, at each charge, as a scatterer of heat", "Zn between the atoms in different crystals, at a charge of +2, as a scatterer of heat"], "method": {"programs": "VASP 6.6.1 for the forces, phono3py 4.13 for three-phonon scattering and the Boltzmann equation, FourPhonon 1.3 for four-phonon scattering, and our own scripts for the sum over the three lowest branches, isotope scattering (by Tamura's formula), relaxations, force constants and T-matrix", "steps": ["The defect's spin and starting structure were taken from a separate search of ours in VASP, among several structures. By that search's energies in r²SCAN, set against HSE06's band edges, this is its stable charge for Fermi levels from 0 to 4.08 eV above the valence-band top, in a gap of 4.2 eV.", "It was relaxed in r²SCAN in supercells of 90 and 160 sites, and from r²SCAN's structure in HSE06 and in PBEsol in 90, each at that method's own lattice constants, in a uniform background charge. Its distances and stretching constants are given for the large supercell in r²SCAN, and for the small one in the other two.", "In each of those, force constants were calculated for the guest and its first neighbours, and for any far-moved or spin-bearing atoms and their neighbours, by moves of ±0.02 Å, with symmetry used for equivalent atoms. In r²SCAN's small supercell that was done for the nearest 23 atoms, out to about the second neighbours, and every method takes the outer ones' part from there. HSE06 and PBEsol take the change from the small supercell to the large one from r²SCAN. Further out, to about 9 Å, the change in the force constants comes from the defect's strain and the pure crystal's third-order constants.", "Each phonon's rate of scattering is the T-matrix's, which holds to all orders for one defect in an endless crystal (after Mingo and others, 2010). It's averaged over the defect's orientations, multiplied by the concentration, and added to the phonon's other rates. A rate that is given for a frequency is a weighted mean over the phonons within about 12% of it, each scaled to it as the fourth power (or within about 20% and as the square, for the pure crystal's). So near a sharp resonance it can be far from the rate at that very frequency. Mass and bonds interfere, so their separate parts don't add up to the whole. A resonance here is a frequency at which one scattering channel's phase shift rises through an odd multiple of π/2, where that channel scatters as strongly as it can. It may be sharp or very broad, and is counted only if the shift goes on by at least 0.1π before it falls back. The shifts are found with the crystal's spectrum smoothed over about 0.2% of its highest frequency, so a resonance that needs a sharper feature of that spectrum, such as a flat band's edge, isn't counted. In 200 tests on coarser grids of frequencies and wavevectors, 96% gave the same result within 3%. In the others the lowest resonance moved by up to 60%, or was found on only one grid.", "The pure crystal was relaxed in each method, at 0 K and with no thermal expansion. HSE06's was relaxed in r²SCAN with the hybrid's change in the forces and stress added, as found in a supercell of 90 atoms.", "Its harmonic force constants come from moving each atom by ±0.02 Å, in r²SCAN in a supercell of 160 atoms. HSE06's and PBEsol's are those, plus the method's own difference from r²SCAN in 90 atoms. Each supercell has one k-point, away from Γ, and a cutoff of 420 eV. The dipoles' long-range part has VASP's Born charges in PBEsol, and the electronic permittivity in r²SCAN from our DFT code. It's multiplied by 1.05 in HSE06 and 0.91 in PBEsol, as fitted to their distant force constants.", "Its third- and fourth-order constants were fitted to the forces in small, randomly shaken supercells, in r²SCAN and in PBEsol. HSE06 has no fit of its own. It takes r²SCAN's, with the third order multiplied by 0.99, the ratio of the two methods' cubic forces in one shaken supercell.", "The conductivity is the lattice's alone, with three-phonon, four-phonon and natural isotope scattering, and is a mean over directions unless one is named. Relaxation times were summed over a mesh of 2,990 wavevectors, except in the three lowest branches, which our own script summed over 6,000 distinct ones that crowd towards Γ. There the three- and four-phonon rates are interpolated, with the three-phonon ones near Γ calculated on meshes two and four times as fine. For longer waves than were calculated, both are taken to fall as the square of the frequency. What the full solution of the Boltzmann equation adds to the relaxation times' result was taken from a mesh of 126 wavevectors, and the tunnelling between branches was added."], "known_error": "This method missed our pass mark against measurements at 300 K. For 11 impurities that give few free carriers, r²SCAN's added thermal resistivity is typically off by a factor of 1.6, either way, where the mark was 1.5. The worst three are off by 2.5 to 3, and the conductivity itself typically by 22%. Of 21 pairs of their samples that differ clearly, 15 are in the right order. A twelfth impurity gave no result. No oxide or interstitial is in that check. It's much worse for dopants that give free carriers. For five in Si, 3C-SiC and GaN, the measured added resistivity is typically four times r²SCAN's, and can be far more, probably because the carriers' own scattering is left out. So these values aren't those of a crystal with that many free carriers. The change in the force constants is cut off beyond the nearest atoms, in every method alike. Against r²SCAN's own forces for a frozen sound wave, on ten dopants, that put the bonds' part of the scattering off by about 10% in the middle of the acoustic band, and by a typical factor of 1.5 (2.7 at worst) at the lowest frequencies tested, either way. Against published calculations of 12 defects, r²SCAN's added resistivity is within 40% for nine. For three shallow dopants it's about two to four times smaller than theirs, which we haven't explained."}, "results": {"r²SCAN": {"mean_conductivity_at_300_K_without_free_carriers_W_per_m_K": {"pure": 19.0, "1e17 per cm³": 19.0, "1e18 per cm³": 18.9, "1e19 per cm³": 18.0, "1e20 per cm³": 13.6, "1e21 per cm³": 7.14}, "defects_per_cm3_that_lower_it_by": {"a tenth": 2.2e+19, "half": 3.9e+20}, "with_1e20_defects_per_cm3": {"fall_at_300_K_percent": 28, "added_thermal_resistivity_at_300_K_m_K_per_kW": 21, "conductivity_at_300_K_with_part_of_the_scattering_W_per_m_K": {"the change of the bonds alone, as if the guest had no mass": 14.3}, "other_conductivities_W_per_m_K": {"along a, at 300 K": {"pure": 14.1, "with_defects": 10.4}, "along b, at 300 K": {"pure": 24.5, "with_defects": 16.7}, "across a and b, at 300 K": {"pure": 18.6, "with_defects": 13.8}, "at 200 K": {"pure": 32.5, "with_defects": 20.0}, "at 400 K": {"pure": 13.6, "with_defects": 10.6}, "at 600 K": {"pure": 8.71, "with_defects": 7.36}, "with boundaries that limit free paths to 20 nm, at 300 K": {"pure": 6.17, "with_defects": 4.73}, "with boundaries that limit free paths to 100 nm, at 300 K": {"pure": 10.2, "with_defects": 7.02}, "with boundaries that limit free paths to 1000 nm, at 300 K": {"pure": 15.0, "with_defects": 10.1}}, "below_which_half_of_the_heat_is_carried_by_relaxation_times_at_300_K": {"frequency_THz": {"pure": 2.3}, "free_path_nm": {"pure": 79}}, "mean_scattering_rates_of_phonons_at_300_K_per_ns": {"1 THz": {"by_the_defects": 1.2, "by_their_bonds_alone": 0.95, "in_the_pure_crystal": 16}, "1.5 THz": {"by_the_defects": 8.3, "by_their_bonds_alone": 5.7, "in_the_pure_crystal": 36}, "2 THz": {"by_the_defects": 58, "by_their_bonds_alone": 32, "in_the_pure_crystal": 63}, "3 THz": {"by_the_defects": 170, "by_their_bonds_alone": 160, "in_the_pure_crystal": 130}, "4 THz": {"by_the_defects": 160, "by_their_bonds_alone": 140, "in_the_pure_crystal": 210}, "6 THz": {"by_the_defects": 150, "by_their_bonds_alone": 160, "in_the_pure_crystal": 320}}}, "lowest_resonance": {"frequency_THz": 2.5}, "the_guest's_neighbours": [{"to": "1 O", "distance_Å": 1.84, "stretching_constant_eV_per_Å2": 14.9}, {"to": "2 O", "distance_Å": 1.92, "stretching_constant_eV_per_Å2": 8.7}, {"to": "1 O", "distance_Å": 2.22, "stretching_constant_eV_per_Å2": 1.0}], "principal_stiffnesses_against_moving_that_atom_alone_eV_per_Å2": {"Zn": [6.3, 15.9, 23.2]}}, "HSE06": {"mean_conductivity_at_300_K_without_free_carriers_W_per_m_K": {"pure": 16.4, "1e17 per cm³": 16.4, "1e18 per cm³": 16.3, "1e19 per cm³": 15.7, "1e20 per cm³": 12.1, "1e21 per cm³": 6.41}, "defects_per_cm3_that_lower_it_by": {"a tenth": 2.4e+19, "half": 4.5e+20}, "with_1e20_defects_per_cm3": {"fall_at_300_K_percent": 26, "added_thermal_resistivity_at_300_K_m_K_per_kW": 22, "conductivity_at_300_K_with_part_of_the_scattering_W_per_m_K": {"the change of the bonds alone, as if the guest had no mass": 12.6}, "other_conductivities_W_per_m_K": {"along a, at 300 K": {"pure": 12.1, "with_defects": 9.16}, "along b, at 300 K": {"pure": 20.9, "with_defects": 14.8}, "across a and b, at 300 K": {"pure": 16.3, "with_defects": 12.3}, "at 200 K": {"pure": 27.7, "with_defects": 17.6}, "at 400 K": {"pure": 11.8, "with_defects": 9.37}, "at 600 K": {"pure": 7.61, "with_defects": 6.56}, "with boundaries that limit free paths to 20 nm, at 300 K": {"pure": 5.65, "with_defects": 4.43}, "with boundaries that limit free paths to 100 nm, at 300 K": {"pure": 9.04, "with_defects": 6.44}, "with boundaries that limit free paths to 1000 nm, at 300 K": {"pure": 13.1, "with_defects": 9.1}}, "below_which_half_of_the_heat_is_carried_by_relaxation_times_at_300_K": {"frequency_THz": {"pure": 2.2}, "free_path_nm": {"pure": 74}}, "mean_scattering_rates_of_phonons_at_300_K_per_ns": {"1 THz": {"by_the_defects": 1.6, "by_their_bonds_alone": 1.3, "in_the_pure_crystal": 21}, "1.5 THz": {"by_the_defects": 12, "by_their_bonds_alone": 8.9, "in_the_pure_crystal": 47}, "2 THz": {"by_the_defects": 87, "by_their_bonds_alone": 55, "in_the_pure_crystal": 82}, "3 THz": {"by_the_defects": 180, "by_their_bonds_alone": 170, "in_the_pure_crystal": 160}, "4 THz": {"by_the_defects": 160, "by_their_bonds_alone": 140, "in_the_pure_crystal": 280}, "6 THz": {"by_the_defects": 150, "by_their_bonds_alone": 150, "in_the_pure_crystal": 380}}}, "lowest_resonance": {"frequency_THz": 2.3}, "the_guest's_neighbours": [{"to": "1 O", "distance_Å": 1.84, "stretching_constant_eV_per_Å2": 14.7}, {"to": "2 O", "distance_Å": 1.92, "stretching_constant_eV_per_Å2": 8.8}, {"to": "1 O", "distance_Å": 2.23, "stretching_constant_eV_per_Å2": 0.7}], "principal_stiffnesses_against_moving_that_atom_alone_eV_per_Å2": {"Zn": [6.4, 15.9, 22.9]}}, "PBEsol": {"mean_conductivity_at_300_K_without_free_carriers_W_per_m_K": {"pure": 17.2, "1e17 per cm³": 17.2, "1e18 per cm³": 17.1, "1e19 per cm³": 16.4, "1e20 per cm³": 12.6, "1e21 per cm³": 6.6}, "defects_per_cm3_that_lower_it_by": {"a tenth": 2.4e+19, "half": 4.3e+20}, "with_1e20_defects_per_cm3": {"fall_at_300_K_percent": 27, "added_thermal_resistivity_at_300_K_m_K_per_kW": 21, "conductivity_at_300_K_with_part_of_the_scattering_W_per_m_K": {"the change of the bonds alone, as if the guest had no mass": 13.1}, "other_conductivities_W_per_m_K": {"along a, at 300 K": {"pure": 12.5, "with_defects": 9.33}, "along b, at 300 K": {"pure": 22.4, "with_defects": 15.7}, "across a and b, at 300 K": {"pure": 16.8, "with_defects": 12.7}, "at 200 K": {"pure": 29.1, "with_defects": 18.3}, "at 400 K": {"pure": 12.3, "with_defects": 9.73}, "at 600 K": {"pure": 7.93, "with_defects": 6.78}, "with boundaries that limit free paths to 20 nm, at 300 K": {"pure": 5.83, "with_defects": 4.53}, "with boundaries that limit free paths to 100 nm, at 300 K": {"pure": 9.48, "with_defects": 6.68}, "with boundaries that limit free paths to 1000 nm, at 300 K": {"pure": 13.8, "with_defects": 9.52}}, "below_which_half_of_the_heat_is_carried_by_relaxation_times_at_300_K": {"frequency_THz": {"pure": 2.2}, "free_path_nm": {"pure": 72}}, "mean_scattering_rates_of_phonons_at_300_K_per_ns": {"1 THz": {"by_the_defects": 1.4, "by_their_bonds_alone": 1.1, "in_the_pure_crystal": 18}, "1.5 THz": {"by_the_defects": 9.9, "by_their_bonds_alone": 6.6, "in_the_pure_crystal": 40}, "2 THz": {"by_the_defects": 74, "by_their_bonds_alone": 41, "in_the_pure_crystal": 70}, "3 THz": {"by_the_defects": 160, "by_their_bonds_alone": 140, "in_the_pure_crystal": 140}, "4 THz": {"by_the_defects": 150, "by_their_bonds_alone": 130, "in_the_pure_crystal": 230}, "6 THz": {"by_the_defects": 150, "by_their_bonds_alone": 170, "in_the_pure_crystal": 350}}}, "lowest_resonance": {"frequency_THz": 2.4}, "the_guest's_neighbours": [{"to": "1 O", "distance_Å": 1.84, "stretching_constant_eV_per_Å2": 14.0}, {"to": "2 O", "distance_Å": 1.92, "stretching_constant_eV_per_Å2": 8.4}, {"to": "1 O", "distance_Å": 2.21, "stretching_constant_eV_per_Å2": 1.1}], "principal_stiffnesses_against_moving_that_atom_alone_eV_per_Å2": {"Zn": [6.2, 14.8, 21.8]}}}, "agreement": "At 300 K, 1e20 of these defects per cm³ lower the mean conductivity by 28% in r²SCAN, 26% in HSE06 and 27% in PBEsol. So the methods agree closely on the added resistivity, whose largest value is 1.05 times the smallest. The lowest resonance is at 2.5 THz in r²SCAN, 2.3 THz in HSE06 and 2.4 THz in PBEsol.", "structure": {"host": {"cell_in_Å": {"r²SCAN": {"a": 12.276, "b": 3.047, "c": 5.822, "β": 103.8}, "HSE06": {"a": 12.285, "b": 3.042, "c": 5.807, "β": 103.736}, "PBEsol": {"a": 12.273, "b": 3.049, "c": 5.811, "β": 103.733}}, "sites_in_r²SCAN": [["Ga", "4i", 0.0907, 0.0, 0.295], ["Ga", "4i", 0.3412, 0.0, 0.1853], ["O", "4i", 0.1647, 0.0, 0.6094], ["O", "4i", 0.1733, 0.0, 0.0629], ["O", "4i", 0.4963, 0.0, 0.7561]], "starting_structure": "a measured one from the Crystallography Open Database"}, "the_guest's_place_in_r²SCAN_as_fractions_of_the_cell": [0.105, 0.5, 0.94], "nearby_atoms_in_r²SCAN_in_Å_from_the_guest_with_x_along_a_and_y_in_the_plane_of_a_and_b": [["Zn", 0.0, 0.0, 0.0], ["O", -1.3, 0.0, -1.3], ["O", 0.67, -1.63, 0.77], ["O", 0.67, 1.63, 0.77], ["O", -1.53, 0.0, 1.6], ["Ga", 2.03, 0.0, -1.76], ["Ga", -0.69, -1.6, 2.12], ["Ga", -0.69, 1.6, 2.12], ["O", 1.16, -1.57, -2.0], ["O", 1.16, 1.58, -2.0], ["O", 2.92, 0.0, -0.12], ["Ga", -2.22, -1.57, -1.41], ["Ga", -2.22, 1.58, -1.41], ["Ga", 0.81, -3.06, -0.68], ["Ga", 0.81, 3.06, -0.68], ["O", 2.21, 0.0, 2.48], ["Ga", 2.59, -1.55, 1.39], ["Ga", 2.59, 1.56, 1.39], ["O", -1.09, -3.01, -1.06], ["O", -1.09, 3.02, -1.06]]}, "notes": {"on all the methods": ["These values are for this defect alone, spread at random, with no clusters or precipitates. The higher concentrations may be far more than the crystal can dissolve.", "A charged defect comes with free carriers or with other defects that balance its charge, and their own scattering is left out, as is any heat that carriers conduct. For a shallow dopant, the free carriers can scatter more than the dopant does.", "The charge's pull on the ions is included only within the supercell. In 16 tests in r²SCAN, carrying it on to 11 Å by Coulomb's law typically raised the added resistivity by about 10% (from −4 to +21%), so it's probably a little low here, unless other charges screen that pull. The rates at the lowest frequencies typically rose by half, and at most nearly threefold, while some others fell. In 56 more tests it moved the lowest resonance by over 10% in about a tenth, and at most by a factor of two.", "Spin–orbit coupling is left out.", "In r²SCAN, the added resistivity at 1e20 per cm³ changes by 3.7% without the finest mesh of wavevectors, by relaxation times, and by 0.59% if the second neighbours' own force constants come from the strain alone.", "One of the pure crystal's shear moduli can be found from its long waves in two ways, which elasticity requires to agree. As speeds of sound, they differ by 8% in r²SCAN, probably from errors in the supercell's most distant force constants. ", "The pure crystal's own force constants and scattering rates were calculated once beforehand, in 1,291 core-hours, which the runs below leave out.", "VASP prints its BRMIX warning once in a charged cell's first, rough run, since that starts from neutral atoms' density. That one is harmless."]}, "run_times": ["r²SCAN relaxation in VASP, 2 runs (91 atoms): 1,143 to 3,010 s each on 16 vCPUs (AMD EPYC, Intel Xeon).", "r²SCAN force constants in VASP, 8 runs (91 atoms): 1,553 to 4,004 s each on 16 vCPUs (AMD EPYC, Intel Xeon).", "the change in the force constants, and the supercell's stability, 4 runs: 1 to 3 s each on 4 vCPUs (AMD EPYC, Intel Xeon).", "r²SCAN relaxation in VASP, 2 runs (161 atoms): 1,409 to 6,505 s each on 32 vCPUs (AMD EPYC, Intel Xeon).", "r²SCAN force constants in VASP, 10 runs (161 atoms): 2,260 to 3,979 s each on 32 vCPUs (AMD EPYC, Intel Xeon).", "the T-matrix, and the Boltzmann equation in phono3py, 3 runs: 143 to 200 s each on 16 vCPUs (AMD EPYC, Intel Xeon).", "the scattering's phase shifts, for any resonances, 3 runs: 68 to 99 s each on 16 vCPUs (AMD EPYC).", "HSE06 relaxation in VASP, 2 runs (91 atoms): 1,793 to 2,230 s each on 32 vCPUs (AMD EPYC, Intel Xeon).", "HSE06 force constants in VASP, 10 runs (91 atoms): 2,694 to 4,402 s each on 32 vCPUs (AMD EPYC, Intel Xeon).", "PBEsol relaxation in VASP (91 atoms): 638 s on 16 vCPUs (Intel Xeon).", "PBEsol force constants in VASP, 2 runs (91 atoms): 1,664 to 3,989 s each on 16 vCPUs (AMD EPYC, Intel Xeon)."]}